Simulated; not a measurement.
{"formula": "Bi2MgNiO6", "space_group": "P2_1/c", "property": "orbital make-up of the electronic states", "method": {"name": "r²SCAN+U (U = 2.4 eV on Ni), with Löwdin's projections of the states", "program": "our DFT code", "known_error": "In our tests on eleven compounds of Cr to Ni, VASP's U, which acts on other orbitals than our DFT code's, gave the d states 1 to 9 points more of the valence edge, in one made the lowest empty state another band's, and moved the d states' centre up by up to 0.4 eV and the anion's p down by up to 0.6 in the five where those were compared, while another choice of orbitals often changes a share by 10 to 60% of itself."}, "notes": ["Our DFT code projects the states on free atoms' orbitals, made orthogonal by Löwdin's method, and our own script averages over energy, so counts and shares are approximate.", "A shell's centre is the mean energy of the middle 80% of its filled states, over all its element's atoms, and its marks are the means around their 10% and 90% points. Its count includes its share of the bonds, so a formally empty shell has one too.", "What a shell has below the lowest energy that is counted, as in the 2s bands of N, O and F, is left out, so its count can be short.", "Energies are from the Fermi level, and states are counted down to −12 eV, or −17 for Bi 6s. A shell may have gaps between its marks, so its centre is a mean and needn't be a level. Weight in a distant band can pull a mark far out, and the centre too.", "The U lowers the filled states of the shell that it acts on and raises the empty ones, so these figures depend on its size.", "Densities of states are of both spins, and are converged to about 5%, except beside narrow peaks and in dips. Those at the Fermi level are averaged over about 0.1 eV, so beside a steep edge they take in its tail.", "The rest of the states lies in shells that aren't named, such as most elements' outer s, or in no orbital, as between the atoms. Most metals' empty p shells aren't projected on, so their neighbours' counts and shares take in part of that weight.", "These states are calculated without spin–orbit coupling, which would split Bi 6p.", "The remaining notes are on the crystal's structure and ground state.", "r²SCAN+U can choose the wrong magnetic order, or give one to a crystal that really has none."], "caution": "The crystal's structure or ground state is in some doubt; see the notes after the results.", "values": {"filled_shells": {"Bi 6s": {"electrons_per_atom": 1.5, "centre_eV": -9.01, "lower_mark_eV": -10.6, "upper_mark_eV": -1.3}, "Bi 6p": {"electrons_per_atom": 1.2, "centre_eV": -4.64, "lower_mark_eV": -6.0, "upper_mark_eV": -2.3}, "Ni 3d": {"electrons_per_atom": 8.2, "centre_eV": -3.26, "lower_mark_eV": -5.7, "upper_mark_eV": -1.4}, "O 2p": {"electrons_per_atom": 5.1, "centre_eV": -3.26, "lower_mark_eV": -5.9, "upper_mark_eV": -1.3}}, "states_at_the_fermi_level_per_eV_per_atom": 0.077, "mean_states_per_eV_per_atom_in_ranges_from_the_fermi_level": {"−1.5 to 0 eV": 0.34, "−0.3 to 0 eV": 0.36, "0 to 0.3 eV": 0.28, "0 to 1.5 eV": 0.13}, "shares_at_the_fermi_level_percent": {"O 2p": 69, "Bi 6s": 21, "Ni 3d": 4, "Bi 6p": 3, "the rest": 3}, "states_at_the_fermi_level_per_eV_per_atom_of_its_element": {"Bi 6s": 0.082, "Bi 6p": 0.011, "Ni 3d": 0.033, "O 2p": 0.089}}, "structure": {"cell": {"a": 5.342, "b": 5.672, "c": 9.393, "beta": 124.1}, "sites": [["Bi", "4e", 0.2202, 0.0576, 0.7353], ["Mg", "2a", 0, 0, 0], ["Ni", "2d", 0.5, 0, 0.5], ["O", "4e", 0.1272, 0.1797, 0.4527], ["O", "4e", 0.2372, 0.6944, 0.4229], ["O", "4e", 0.3844, 0.061, 0.2537]], "relaxed_in": "r²SCAN+U (U = 2.4 eV on Ni)", "starting_structure": "a calculated one from the Alexandria database"}, "ground_state": {"method": "r²SCAN+U", "program": "our DFT code", "energy_above_hull_meV_per_atom": 78, "magnetic_order": "antiferromagnetic"}, "notes_on_the_results": {"notes": ["Within 1.5 eV of the Fermi level the density of states, per eV and atom and averaged over about 0.1 eV, is highest (0.71) at the lower end of that range. Within 1.5 eV of the Fermi level it is lowest (0.000) at the upper end of that range.", "The remaining notes are on the crystal's structure and ground state.", "The electrons with a U may settle in several states, and this is the lowest that a search found in this cell.", "The crystal comes out as a metal with its U, which suits insulators: a U favours moments, and an order of charges or orbitals that would open a gap can be missed."]}, "run_times": {"this_property": ["Our DFT code, r²SCAN+U single point with density of states (20 atoms, 210 k-points, 1,296-point k-mesh for the density of states, spin-polarised): 4.4 min on 16 vCPUs (AMD EPYC)."]}}